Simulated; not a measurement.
{"formula": "Nb2O5", "space_group": "P1", "property": "surface energy and band edges", "of": {"face": "(0 1 0)", "terminations": ["O (out of NbO), with Nb (out of NbO2) at 0.54 Å, 2 O (out of NbO2) at 1.12 Å, Nb (out of NbO) at 1.68 Å and 2 O at 2.04 Å beneath it as cut", "O (out of NbO), with Nb (out of NbO2) at 0.54 Å, 2 O (out of NbO2) at 1.12 Å, Nb (out of NbO) at 1.68 Å and 2 O at 2.04 Å beneath it as cut"]}, "method": {"name": "r²SCAN on a slab, with HSE06 for the band edges that are marked so", "program": "dft", "known_error": "In our tests on ten faces, ionisation energies were on average 0.4 eV off in HSE06 and 0.8 in r²SCAN, and up to 1.1 and 1.7 too low (MgO), and seven faces' affinities 0.3 and 0.4 eV off on average, and up to 0.9 and 1.2; the surface energy is untested."}, "notes": ["The band edges are the crystal's own, and leave out the face's states in the gap, which either side may hold.", "The cut isn't flat, but goes round some atoms.", "The cut breaks 17.4 Nb–O (2.28 to 2.35 Å) bonds per nm², for the two new faces together.", "The slab's two sides end in the same planes, but their atoms may lie differently, so its energy and stress are their means, and any pair of numbers has one for each.", "The slab is bare and stoichiometric. A learned potential (PET-OMat) chose its cut and starting positions, from which r²SCAN relaxed it, with its middle held. A reconstruction may have been missed.", "The remaining notes are on the crystal's structure and ground state.", "The gap in r²SCAN is typically 20 to 30% too narrow, by our tests."], "values": {"mean_surface_energy_J_per_m2": 0.76, "ionisation_energy_eV": [6.33, 6.3], "electron_affinity_eV": [4.18, 4.15], "ionisation_energy_hse06_eV": [6.94, 6.92], "electron_affinity_hse06_eV": [3.89, 3.87], "filled_surface_states_above_valence_top_eV": 0.23, "mean_tensile_surface_stress_averaged_over_directions_N_per_m": 3.5, "outer_atoms_move_out_from_slab_middle_A": [{"O": 0.03}, {"O": 0.03}]}, "measured": ["Measured on Nb2O5 (phase not stated): electron affinity 4.33 eV.", "Measured on Nb2O5 (phase not stated): electron affinity 4.25 eV.", "Measured on Nb2O5 (phase not stated): ionisation energy 7.79 eV."], "structure": {"cell": {"a": 3.809, "b": 14.487, "c": 15.202, "alpha": 104.89, "beta": 97.24, "gamma": 97.51}, "sites": [["Nb", "1a", 0, 0, 0], ["Nb", "1a", 0.008, 0.8072, 0.262], ["Nb", "1a", 0.0754, 0.6235, 0.5349], ["Nb", "1a", 0.1689, 0.0757, 0.2613], ["Nb", "1a", 0.2097, 0.8895, 0.5351], ["Nb", "1a", 0.3432, 0.1587, 0.5313], ["Nb", "1a", 0.423, 0.1159, 0.7341], ["Nb", "1a", 0.5553, 0.3851, 0.7303], ["Nb", "1a", 0.6019, 0.1988, 0.0042], ["Nb", "1a", 0.688, 0.651, 0.7304], ["Nb", "1a", 0.7101, 0.4674, 0.0036], ["Nb", "1a", 0.768, 0.2745, 0.2655], ["Nb", "1a", 0.8255, 0.9214, 0.733], ["Nb", "1a", 0.8357, 0.7285, -0.0005], ["Nb", "1a", 0.928, 0.5461, 0.266], ["Nb", "1a", 0.9405, 0.3532, 0.5325], ["O", "1a", 0.0117, 0.481, 0.5476], ["O", "1a", 0.0267, 0.3696, 0.6881], ["O", "1a", 0.0755, 0.1592, 0.9925], ["O", "1a", 0.0913, 0.0523, 0.1314], ["O", "1a", 0.1092, 0.9524, 0.2643], ["O", "1a", 0.1387, 0.871, 0.4155], ["O", "1a", 0.1511, 0.7612, 0.5462], ["O", "1a", 0.1703, 0.6519, 0.6942], ["O", "1a", 0.2131, 0.4517, 0.9858], ["O", "1a", 0.2555, 0.2392, 0.2746], ["O", "1a", 0.2619, 0.1178, 0.4089], ["O", "1a", 0.3082, 0.0476, 0.5731], ["O", "1a", 0.3274, 0.9517, 0.7067], ["O", "1a", 0.3563, 0.7397, 0.9881], ["O", "1a", 0.4061, 0.5345, 0.2771], ["O", "1a", 0.4386, 0.3228, 0.5587], ["O", "1a", 0.4579, 0.227, 0.6925], ["O", "1a", 0.5049, 0.1567, 0.8565], ["O", "1a", 0.5127, 0.0353, 0.9908], ["O", "1a", 0.5456, 0.8228, 0.2799], ["O", "1a", 0.5936, 0.6226, 0.571], ["O", "1a", 0.614, 0.5133, 0.7192], ["O", "1a", 0.6228, 0.4037, 0.85], ["O", "1a", 0.6622, 0.3221, 1.0011], ["O", "1a", 0.677, 0.2222, 0.134], ["O", "1a", 0.6936, 0.1153, 0.273], ["O", "1a", 0.7388, 0.905, 0.5773], ["O", "1a", 0.7534, 0.7935, 0.7177], ["O", "1a", 0.7692, 0.695, 0.8523], ["O", "1a", 0.7851, 0.5934, 0.9846], ["O", "1a", 0.8139, 0.5069, 0.1333], ["O", "1a", 0.8325, 0.3995, 0.2702], ["O", "1a", 0.8555, 0.3051, 0.4093], ["O", "1a", 0.869, 0.1975, 0.5442], ["O", "1a", 0.8972, 0.0771, 0.7213], ["O", "1a", 0.9118, 0.9694, 0.8561], ["O", "1a", 0.9329, 0.8749, 0.9952], ["O", "1a", 0.9397, 0.7677, 0.1322], ["O", "1a", 0.9814, 0.6812, 0.2809], ["O", "1a", 0.9927, 0.5796, 0.4129]], "relaxed_in": "r²SCAN", "starting_structure": "a calculated one from the Materials Project", "slab": {"atoms": 112, "thickness_A": 27.6, "surface_cell": {"a": 3.81, "b": 15.2, "gamma": 97.2}}}, "ground_state": {"method": "r²SCAN", "program": "dft", "energy_above_hull_meV_per_atom": 0, "magnetic_order": "none"}, "run_times": {"this_property": ["The learned potential PET-OMat, first guess at the structure, which DFT may not use (56 atoms): 23 s on 4 vCPUs (Intel Xeon).", "The learned potential PET-OMat, screening and relaxations of candidate slabs, 3 runs: from 7.2 min (at most 128 atoms, 1 face) to 14 min (at most 128 atoms, 8 faces) on 16 vCPUs, summing to 32 min.", "r²SCAN single point, 10 runs: from 15 s (56 atoms, 4 k-points, cell with vacuum) to 2.7 min (112 atoms, 12 k-points, cell with vacuum) on 16 vCPUs (Intel Xeon), summing to 11 min.", "r²SCAN relaxation in a fixed cell, 4 runs (10 k-points, cell with vacuum): from 57 s (56 atoms, 6 steps) to 3.9 min (112 atoms, 8 steps) on 16 vCPUs (Intel Xeon), summing to 8.7 min.", "r²SCAN single point with band energies, 4 runs: from 20 s (56 atoms, 12 k-points, bands at 1 k-point) to 5.1 min (112 atoms, 12 k-points, bands at 26 k-points, cell with vacuum) on 16 vCPUs (Intel Xeon), summing to 11 min.", "HSE06 single point with band energies (56 atoms, 10 k-points, bands at 3 k-points): 2.1 min on 32 vCPUs (Intel Xeon).", "HSE06 single point, 2 runs (56 atoms, 4 k-points, cell with vacuum): 2.2 to 2.8 min each on 16 vCPUs (Intel Xeon).", "Together these used 19 vCPU-hours.", "These runs were for 2 cuts of its faces together."]}}